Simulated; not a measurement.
{"formula": "SiBiP", "space_group": "P3m1", "property": "optical response and colour of a metal", "method": {"name": "r²SCAN+rVV10", "program": "dft", "known_error": "In our tests on 21 metals, its reflectance near 633 nm missed the measured one by 4 percentage points in the median, but by 19 to 28 in copper, TiN and AuAl₂, and in an earlier test by 38 in VN."}, "notes": ["The spectrum is that of independent particles, without local fields or spin–orbit coupling. The free electrons' damping isn't calculated, but taken as 0.1 eV. The transitions between bands are smeared by 0.1 eV, and their lifetimes, which would smooth peaks and dips, are left out.", "A reflectance is a flat surface's at normal incidence, and the colour is that of its mirror reflection in daylight. They and ε are means over polarisations. The film is free-standing and has that mean ε, and the sunlight is AM1.5G. The sphere is far smaller than the wavelength, and a value for a range is a mean over photon energy. The dip is the lowest clear local minimum from 390 to 750 nm, and its place is only rough.", "Local fields would change ε most for light polarised perpendicular to its layers.", "The lowest plasmon is taken as the first energy at which ε₁ rises through zero with an ε₂ under 2, or under 5 if that zero is sharp. The strongest peak of energy loss can lie far higher. Over 8 eV ε₁ often grazes zero, so the plasmon can be many eV wide, and another zero could have counted. Its energy hasn't been tested against measurement."], "values": {"unscreened_plasma_energy_of_free_electrons_eV": 5.52, "least_unscreened_plasma_energy_over_polarisations_eV": 0.38, "polarisation_of_plasmon_and_onset": "across c", "lowest_plasmon_eV": 16.53, "interband_onset_eV": 1.28, "reflectance_percent": {"450 nm": 41, "550 nm": 37, "633 nm": 26, "650 nm": 27}, "permittivity_at_633_nm": {"ε1": 7.2, "ε2": 3.0}, "dip_in_reflectance": {"wavelength_nm": 630, "reflectance_percent": 26}, "interband_ε2": {"0.5 eV": 0.0, "0.75 eV": 0.33, "1 eV": 0.79, "1.25 eV": 0.85, "1.5 eV": 1.6, "2 eV": 2.7, "3 eV": 15, "5 eV": 15}, "colour_CIELAB": {"L*": 65, "a*": -6, "b*": -8, "C*": 10}, "sunlight_absorbed_by_an_opaque_piece_percent": 49, "daylight_through_a_10_nm_film_percent": 51, "width_of_hyperbolic_range_eV": 1.32, "absorption_of_a_small_sphere_in_water_um2_per_um3": {"400 to 700 nm": 12, "700 to 1350 nm": 11}, "mean_interband_ε2_from_800_to_2500_nm": 0.72}, "structure": {"cell": {"a": 3.464, "c": 7.146}, "sites": [["Si", "1a", 0, 0, 0], ["Bi", "1a", 0, 0, 0.38], ["P", "1b", "1/3", "2/3", 0.855]], "relaxed_in": "r²SCAN+rVV10", "starting_structure": "a calculated one from the Alexandria database"}, "ground_state": {"method": "r²SCAN+rVV10", "program": "dft", "energy_above_hull_meV_per_atom": 46, "magnetic_order": "none"}, "notes_on_the_results": {"notes": ["The free electrons' plasma energy is 5.52 eV (6.8 across c and 0.4 along c). The plasmon is given for light polarised across c, where the crystal conducts best. That polarisation's ε₁ first rises through zero at 1.83 eV, but with an ε₂ of 4.0 that is too damped to count as a plasmon. With such a loss a zero counts only if its width is under a fifth of its energy, and this one's width is 0.49 eV. The lowest zero that is sharp, or has little loss, is the plasmon at 16.53 eV.", "Up to 8 eV, the mean ε₂ of the transitions between bands has local peaks of 16 at 3.6 eV and 19 at 4.6 eV. For light polarised across c, the ε₂ of the transitions between bands first reaches 1 at 1.28 eV. A clear window, in which it stays under 1 just above the plasmon, is looked for only where the plasmon lies under 5 eV.", "At 633 nm, by axis, ε is 2.3 + 4.1i across c and 17 + 0.95i along c. Depending on the polarisation, it reflects 21% across c and 37% along c, a contrast of 17 points by the unrounded values.", "Between 0.5 and 5 eV, a small sphere of it in water absorbs with its most prominent peak at 1.62 eV, where its cross-section for each volume is 32 μm² per μm³ and ε is −3.7 + 3.7i for the polarisation that absorbs most. The sphere's plasmon needs ε₁ near −3.5 and a small ε₂.", "From 0.3 eV, the lowest energy that is looked at, to 1.62 eV the crystal is hyperbolic: ε₁ is negative for one polarisation and positive for another, and in both larger in size than ε₂. The loss matters least at 0.87 eV, where ε is −48 + 7.5i across c and 13 + 0.73i along c. Its upper end is set by the negative ε₁, and just beyond it ε is −3.5 + 3.7i across c.", "The remaining notes are on the crystal's structure and ground state.", "The crystal's relaxation began in space group P1 with 3 atoms in the primitive cell, and ended within 0.03 Å of the higher symmetry of space group P3m1."]}, "run_times": {"this_property": ["r²SCAN+rVV10 single point with independent-particle optics (3 atoms, 858 k-points, 22 empty bands): 15 min on 4 vCPUs (AMD EPYC)."]}}